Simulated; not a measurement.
{"formula": "Ag6InF12", "space_group": "R-3", "property": "relaxed structure and formation energy", "method": {"name": "r²SCAN", "program": "dft", "known_error": "On oxides and halides in our tests, it missed measured formation enthalpies by 0.07 eV per atom and volumes by 1% on average. Its competing phases and elements may have used one too. Put on one zero, their energies agreed within 0.13 meV per atom in nine of ten, but about one magnetic run in fifty ended in another state."}, "notes": ["A learned potential took the relaxation's first steps, and DFT finished it. No distortion of lower symmetry was looked for, except any that an order of spins or orbitals brings, so the crystal may be unstable against one.", "The hull is built from a list of measured and predicted phases of these elements, in the same method. Most of those were relaxed by a learned potential and then loosely by DFT, which in a few left the potential's cell as it was.", "In our tests the cohesive energies of 22 transition metals missed by 0.4 eV per atom on average, and a compound carries its elements' errors in proportion.", "A label such as F1 counts that element's sites, in the structure's order.", "The formation energy is relative to fcc Ag, tetragonal In and F₂ molecules.", "Our list of phases has no other structure of this formula, so none was compared.", "r²SCAN can choose the wrong magnetic order, or give one to a crystal that really has none."], "caution": "Some of these results are doubtful; see the notes after them.", "structure": {"cell": {"a": 10.173, "c": 9.447}, "sites": [["Ag", "18f", 0.0419, 0.2528, 0.6503], ["In", "3a", 0, 0, 0], ["F", "18f", 0.0141, 0.2287, 0.3984], ["F", "18f", 0.0386, 0.188, 0.8814]], "relaxed_in": "r²SCAN", "before_relaxation": {"source": "a calculated one from the Alexandria database", "space_group": "R-3", "cell": {"a": 10.488, "c": 9.498}, "sites": [["Ag", "18f", 0.0461, 0.2535, 0.6503], ["In", "3a", 0, 0, 0], ["F", "18f", 0.0129, 0.2343, 0.405], ["F", "18f", 0.0411, 0.1854, 0.8794]]}}, "values": {"formation_energy_eV_per_atom": -1.59, "energy_above_hull_meV_per_atom": 9, "cohesive_energy_eV_per_atom": 3.18, "band_gap_eV": 0.11, "gap_is_direct": true, "least_direct_gap_eV": 0.11, "density_g_per_cm3": 5.83, "volume_Å3_per_atom": 14.85, "magnetic_order": "ferromagnetic", "kind_of_order_is_decided_in_this_method": true, "net_moment_μB_per_formula_unit": 3.0, "dimensions_of_bonding": 3, "is_polar": false, "nearest_neighbours_Å": {"In–F": 2.08, "Ag–F": 2.17}, "neighbours": {"Ag": "7 F at 2.17 to 2.76 Å", "In": "6 F at 2.08 Å [InF₆ octahedron, angles 86 to 94°]", "F1": "4 Ag at 2.17 to 2.56 Å", "F2": "1 In at 2.08 Å and 3 Ag (1 at 2.28, 1 at 2.54 and 1 at 2.76 Å)"}, "shortest_distances_of_other_pairs_Å": {"Ag–Ag": 3.68, "Ag–In": 3.75}, "lowest_mixture_of_other_formulas": [{"formula": "Ag2InF5", "space_group": "Pnma", "share_of_atoms": 0.421, "formation_energy_eV_per_atom": -2.009, "structure_is_from": "Alexandria"}, {"formula": "AgF2", "space_group": "Pbca", "share_of_atoms": 0.395, "formation_energy_eV_per_atom": -1.328, "structure_is_from": "the Materials Project"}, {"formula": "Ag3F4", "space_group": "I-42d", "share_of_atoms": 0.184, "formation_energy_eV_per_atom": -1.241, "structure_is_by_analogy": true}], "energy_above_that_mixture_meV_per_atom": 9}, "notes_on_the_results": {"notes": ["Through its 7 F, Ag shares edges with 8 Ag and 1 In, and corners with 2 Ag and 1 In. Through its 6 F, In shares edges with 6 Ag, and corners with 6 Ag.", "The band gap is direct, at the zone-boundary point k = (0.5, 0, 0.5). Both edges of the gap belong to the minority spin. The conduction bands are as low at a point near k = (0.5, −0.25, 0.38), to within 0.01 eV. Here k is in the reciprocal axes of the conventional cell.", "Without a U, the gap in r²SCAN of a compound with moments on an open d shell can be several times too narrow."]}, "run_times": {"relaxation_and_ground_state": ["The learned potential PET-MAD, first guess at the structure, which DFT may not use (19 atoms): 15 s on 4 vCPUs (AMD EPYC).", "r²SCAN single point, 2 runs (19 atoms): 13 s (81 k-points, light settings) and 26 s (54 k-points, spin-polarised) on 4 vCPUs (AMD EPYC).", "r²SCAN single point, 18 runs (spin-polarised): from 8 s (19 atoms, 81 k-points, light settings) to 53 s (38 atoms, 64 k-points, light settings) on 16 vCPUs (AMD EPYC), summing to 5.9 min.", "r²SCAN relaxation (19 atoms, 81 k-points, spin-polarised, 6 steps): 23 s on 16 vCPUs (AMD EPYC).", "r²SCAN single point with band energies, 2 runs (19 atoms, 192 k-points, spin-polarised): 19 s (bands at 28 k-points) and 35 s (bands at 92 k-points) on 16 vCPUs (AMD EPYC).", "Together these used 2.0 vCPU-hours."]}}